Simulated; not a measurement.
{"formula": "Cs2Gd6N2Te7", "space_group": "C2/m", "property": "orbital make-up of the electronic states", "method": {"name": "r²SCAN+rVV10, with Löwdin's projections of the states", "program": "our DFT code", "known_error": "In our tests on 61 crystals, our DFT code and VASP agreed within 0.05 eV on a centre and 1 point on a share nine times in ten, but another choice of orbitals often changes a share by 10 to 60% of itself, and typically moves a centre by 0.1 eV, or by 0.3 for an early metal's d and 0.7 for a metal's p."}, "notes": ["Our DFT code projects the states on free atoms' orbitals, made orthogonal by Löwdin's method, and our own script averages over energy, so counts and shares are approximate.", "A shell's centre is the mean energy of the middle 80% of its filled states, over all its element's atoms, and its marks are the means around their 10% and 90% points. Its count includes its share of the bonds, so a formally empty shell has one too.", "What a shell has below the lowest energy that is counted, as in the 2s bands of N, O and F, is left out, so its count can be short.", "r²SCAN puts Gd's filled 4f states about 3 eV too high, and its empty ones too low.", "Energies are from the valence-band top, and states are counted down to −12 eV, or −17 for Cs 5p and Te 5s. A shell may have gaps between its marks, so its centre is a mean and needn't be a level. Weight in a distant band can pull a mark far out, and the centre too.", "The shares of the highest filled and the lowest empty state are means over any states that are degenerate with them. Those within 0.3 eV can differ, since a flatter band nearby can outweigh that state.", "The rest of the states lies in shells that aren't named, such as most elements' outer s, or in no orbital, as between the atoms. Most metals' empty p shells aren't projected on, so their neighbours' counts and shares take in part of that weight.", "The empty d shell of Cs isn't projected on, so the other atoms' shares take in part of that weight.", "The d shell of Gd is wide enough to take in part of the neighbours' states, so its weight in the filled states can be too high.", "These states are calculated without spin–orbit coupling, which would split Cs 5p, Gd 4f and Te 5p.", "The remaining notes are on the crystal's structure and ground state.", "Without spin–orbit coupling, a narrow gap in r²SCAN+rVV10 of a compound of Sb, Te, Hg or Tl can be too wide as well as too narrow.", "With spin–orbit coupling a gap in r²SCAN+rVV10 is usually too narrow, so it needn't be nearer the real one than the gap without.", "r²SCAN+rVV10 can choose the wrong magnetic order, or give one to a crystal that really has none."], "caution": "The crystal's structure or ground state is in some doubt; see the notes after the results.", "values": {"filled_shells": {"Cs 5p": {"electrons_per_atom": 6.0, "centre_eV": -8.73, "lower_mark_eV": -9.1, "upper_mark_eV": -8.6}, "Gd 5d": {"electrons_per_atom": 1.7, "centre_eV": -2.44, "lower_mark_eV": -7.6, "upper_mark_eV": -1.2}, "Gd 4f": {"electrons_per_atom": 7.1, "centre_eV": -4.63, "lower_mark_eV": -4.8, "upper_mark_eV": -4.5}, "N 2p": {"electrons_per_atom": 4.0, "centre_eV": -2.14, "lower_mark_eV": -3.5, "upper_mark_eV": -0.9}, "Te 5s": {"electrons_per_atom": 1.7, "centre_eV": -10.37, "lower_mark_eV": -10.7, "upper_mark_eV": -9.4}, "Te 5p": {"electrons_per_atom": 4.7, "centre_eV": -1.84, "lower_mark_eV": -3.1, "upper_mark_eV": -0.8}}, "shares_within_0.3_eV_of_the_valence_band_top_percent": {"Te 5p": 83, "N 2p": 6, "Gd 5d": 5, "Gd 4f": 3, "the rest": 2}, "shares_within_0.3_eV_of_the_conduction_band_bottom_percent": {"Gd 5d": 79, "Te 5p": 12, "Gd 4f": 1, "Te 5s": 1, "the rest": 6}, "shares_of_the_highest_filled_state_percent": {"Te 5p": 86, "N 2p": 7, "Gd 4f": 5, "Gd 5d": 1, "the rest": 1}, "shares_of_the_lowest_empty_state_percent": {"Gd 5d": 83, "Te 5p": 8, "Te 5s": 1, "Gd 4f": 1, "the rest": 7}}, "structure": {"cell": {"a": 23.981, "b": 4.238, "c": 11.444, "beta": 103.71}, "sites": [["Cs", "4i", 0.0663, 0, 0.6974], ["Gd", "4i", 0.1648, 0, 0.391], ["Gd", "4i", 0.2158, 0, 0.13], ["Gd", "4i", 0.4098, 0, 0.8629], ["N", "4i", 0.1377, 0, 0.1956], ["Te", "2a", 0, 0, 0], ["Te", "4i", 0.2405, 0, 0.6623], ["Te", "4i", 0.3367, 0, 0.0584], ["Te", "4i", 0.4254, 0, 0.5952]], "relaxed_in": "r²SCAN+rVV10", "starting_structure": "a calculated one from the Open Quantum Materials Database"}, "ground_state": {"method": "r²SCAN+rVV10", "program": "our DFT code", "energy_above_hull_meV_per_atom": 0, "magnetic_order": "antiferromagnetic", "kind_of_order_is_decided_in_this_method": false}, "notes_on_the_results": {"notes": ["The highest energy at which Cs 5p holds most of the states is −8.50 eV, and the next band begins 3.65 eV above that.", "The remaining notes are on the crystal's structure and ground state.", "The magnetic order is undecided, since the lowest states are too close to rank with confidence.", "The gap depends on the order: in r²SCAN+rVV10 and on the same k-points, another state, with a net moment of 14.0 μB per formula unit, has a gap that is 0.11 eV narrower."]}, "run_times": {"this_property": ["Our DFT code, r²SCAN+rVV10 single point with density of states (17 atoms, 108 k-points, 845-point k-mesh for the density of states, spin-polarised): 12 min on 16 vCPUs (AMD EPYC)."]}}